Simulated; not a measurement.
{"material": "Cu(111) on Ta₂Si(112) (CuAl₂ structure)", "family": "metal films on silicides and a germanide", "design": {"metal": "Cu(111)", "substrate": "Ta2Si(112)"}, "interface": "Cu(111) on Ta₂Si(112) (CuAl₂ structure)", "metal_structure": "fcc", "model": "A clean film on a clean face, at 0 K. It is strained to a common cell with at least six of its atoms to a layer, and never to a smaller one or a multiple of that, even where the two lattices match, so it usually meets the face at many different sites. The work of adhesion is the work to part them, or twice the metal's surface energy if that is less. The contact angle follows from it by the Young–Dupré equation.", "method": "r²SCAN+rVV10 with PAW at 450 eV, in the DFT code. The learned potential PET-MAD searched for the face's reconstruction and the film's placing, and DFT relaxed the lowest that it found, with the ceramic's lower half held and the film's outer layers rigid. There is no dipole correction. Each material's crystal and surface energy, and an insulator's band edges, were calculated once beforehand, and aren't among this design's timed runs.", "check_against_measurements": {"summary": "No measurement of wetting was found for these crystals, so the values are unchecked. On insulating oxides and halides, the same method's changes were 0.73 J/m² off, against 0.84 for predicting none.", "properties": {}}, "work_of_adhesion_J_per_m2": 3.65, "work_to_part_J_per_m2": 3.65, "work_to_part_before_sides_relax_J_per_m2": 4.13, "work_to_part_by_PET_MAD_J_per_m2": 3.2, "given_back_as_sides_relax_J_per_m2": {"film": 0.38, "ceramic": 0.1}, "contact_angle_degrees": 14, "metal_surface_energy_J_per_m2": 1.85, "ceramic_surface_energy_mean_of_both_faces_J_per_m2": 2.95, "first_layer_above_highest_ceramic_atom_angstrom": 1.9, "first_layer_to_nearest_ceramic_atom": {"Cu–Ta": {"least_angstrom": 2.49, "mean_angstrom": 2.69, "film_atoms": 8, "film_atoms_near_the_least": 7, "near_means_within_angstrom": 0.35}, "Cu–Si": {"least_angstrom": 2.44, "mean_angstrom": 2.92, "film_atoms": 8, "film_atoms_near_the_least": 5, "near_means_within_angstrom": 0.35}}, "in_the_top_angstrom_of_a_cell_of_the_bare_face": "4 Ta and 2 Si", "area_angstrom2": 43.8, "film_principal_strains": [-0.0015, -0.0024], "angle_as_laid_between_film_shortest_in_plane_bond_and_face_shortest_repeat_degrees": 0.0, "k_mesh": [5, 3, 1], "crystals": ["Ta₂Si is indexed in I4/mcm, with a = 6.153 Å, c = 5.041 Å, as DFT relaxed it. It started from the Materials Project's entry mp-2783, which PET-MAD relaxed first."], "structure_relaxed_by_PET_MAD": {"cell_angstrom": [[0.0, 5.028, 0.0], [-8.702, 0.0, 0.0], [0.0, 0.0, 26.333]], "elements": ["Ta", "Ta", "Ta", "Si", "Si", "Ta", "Ta", "Si", "Ta", "Ta", "Si", "Ta", "Ta", "Ta", "Si", "Si", "Ta", "Ta", "Ta", "Si", "Ta", "Ta", "Si", "Ta", "Cu", "Cu", "Cu", "Cu", "Cu", "Cu", "Cu", "Cu", "Cu", "Cu", "Cu", "Cu", "Cu", "Cu", "Cu", "Cu", "Cu", "Cu", "Cu", "Cu", "Cu", "Cu", "Cu", "Cu", "Cu", "Cu", "Cu", "Cu", "Cu", "Cu", "Cu", "Cu"], "positions_angstrom": [[-6.525, 0.607, 5.5], [-0.762, 4.512, 5.949], [-3.586, 4.514, 5.953], [-4.317, 1.955, 5.599], [-0.033, 1.954, 5.601], [-6.526, 3.147, 6.502], [-2.176, 1.872, 7.152], [-0.003, 3.14, 7.974], [-5.096, 0.658, 7.954], [-7.957, 0.658, 7.955], [-4.348, 3.14, 7.974], [-2.175, 4.443, 8.684], [-6.526, 3.08, 9.448], [-0.777, 1.846, 10.131], [-4.356, 4.386, 10.148], [-8.7, 4.385, 10.147], [-3.58, 1.846, 10.134], [-6.527, 0.67, 10.868], [-2.175, 4.369, 11.651], [-8.646, 0.567, 12.484], [-5.137, 3.065, 12.29], [-7.933, 3.067, 12.294], [-4.411, 0.564, 12.491], [-2.179, 1.904, 12.634], [-8.758, 6.877, 14.606], [-15.234, 5.635, 13.692], [-13.046, 6.877, 14.604], [-10.909, 5.579, 14.813], [-8.742, 9.382, 14.606], [-15.246, 8.147, 14.613], [-13.058, 9.379, 14.618], [-10.906, 8.208, 14.789], [-9.415, 8.128, 16.73], [-15.958, 6.858, 16.649], [-13.813, 8.128, 16.693], [-11.64, 6.878, 16.753], [-9.416, 5.612, 16.738], [-15.964, 9.4, 16.651], [-13.825, 5.617, 16.654], [-11.655, 9.395, 16.8], [-10.172, 9.386, 18.777], [-7.997, 8.129, 18.777], [-14.523, 9.386, 18.777], [-12.348, 8.129, 18.777], [-10.172, 6.872, 18.777], [-7.997, 5.615, 18.777], [-14.523, 6.872, 18.777], [-12.348, 5.615, 18.777], [-8.722, 6.872, 20.833], [-15.248, 5.615, 20.833], [-13.073, 6.872, 20.833], [-10.898, 5.615, 20.833], [-8.722, 9.386, 20.833], [-15.248, 8.129, 20.833], [-13.073, 9.386, 20.833], [-10.898, 8.129, 20.833]]}, "structure_relaxed_by_DFT": {"cell_angstrom": [[0.0, 5.028, 0.0], [-8.702, 0.0, 0.0], [0.0, 0.0, 26.333]], "elements": ["Ta", "Ta", "Ta", "Si", "Si", "Ta", "Ta", "Si", "Ta", "Ta", "Si", "Ta", "Ta", "Ta", "Si", "Si", "Ta", "Ta", "Ta", "Si", "Ta", "Ta", "Si", "Ta", "Cu", "Cu", "Cu", "Cu", "Cu", "Cu", "Cu", "Cu", "Cu", "Cu", "Cu", "Cu", "Cu", "Cu", "Cu", "Cu", "Cu", "Cu", "Cu", "Cu", "Cu", "Cu", "Cu", "Cu", "Cu", "Cu", "Cu", "Cu", "Cu", "Cu", "Cu", "Cu"], "positions_angstrom": [[-6.525, 0.607, 5.5], [-0.762, 4.512, 5.949], [-3.586, 4.514, 5.953], [-4.317, 1.955, 5.599], [-0.033, 1.954, 5.601], [-6.526, 3.147, 6.502], [-2.176, 1.872, 7.152], [-0.003, 3.14, 7.974], [-5.096, 0.658, 7.954], [-7.957, 0.658, 7.955], [-4.348, 3.14, 7.974], [-2.175, 4.443, 8.684], [-6.527, 3.109, 9.435], [-0.745, 1.847, 10.136], [-4.351, 4.394, 10.162], [-8.701, 4.391, 10.166], [-3.604, 1.85, 10.136], [-6.526, 0.662, 10.846], [-2.18, 4.41, 11.682], [-8.636, 0.594, 12.465], [-5.147, 3.098, 12.278], [-7.912, 3.094, 12.289], [-4.416, 0.598, 12.471], [-2.171, 1.934, 12.612], [-8.742, 6.896, 14.572], [-15.233, 5.622, 13.698], [-13.035, 6.897, 14.566], [-10.898, 5.597, 14.767], [-8.73, 9.405, 14.561], [-15.234, 8.152, 14.594], [-13.043, 9.399, 14.562], [-10.891, 8.22, 14.763], [-9.41, 8.144, 16.689], [-15.954, 6.867, 16.613], [-13.797, 8.145, 16.656], [-11.634, 6.887, 16.708], [-9.415, 5.624, 16.692], [-15.958, 9.416, 16.614], [-13.813, 5.63, 16.605], [-11.647, 9.41, 16.745], [-10.179, 9.396, 18.719], [-8.004, 8.139, 18.719], [-14.53, 9.396, 18.719], [-12.354, 8.139, 18.719], [-10.179, 6.882, 18.719], [-8.004, 5.625, 18.719], [-14.53, 6.882, 18.719], [-12.354, 5.625, 18.719], [-8.729, 6.882, 20.775], [-15.255, 5.625, 20.775], [-13.08, 6.882, 20.775], [-10.904, 5.625, 20.775], [-8.729, 9.396, 20.775], [-15.255, 8.139, 20.775], [-13.08, 9.396, 20.775], [-10.904, 8.139, 20.775]]}, "run_times": ["search of a film's placings with PET-MAD (56 atoms): 42 s on 16 vCPUs (AMD EPYC).", "r²SCAN+rVV10 relaxation of a slab, 5 runs (24 to 56 atoms): 30 to 261 s each on 16 vCPUs (AMD EPYC, Intel Xeon)."]}